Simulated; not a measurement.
{"formula": "Ca3Pd2Zn2As4", "space_group": "P-3m1", "property": "electric field gradients and quadrupole couplings", "method": {"name": "r²SCAN", "program": "dft", "known_error": "In our tests on 74 crystals, 83 quadrupole couplings of various elements lay typically 10% from the measured ones, and within 25% four times in five, though small ones can be far off."}, "notes": ["The gradients are for atoms at rest. Vzz is the tensor's principal value of largest size. A coupling is the size of eQVzz/h, for the isotope's tabulated quadrupole moment Q (Stone, IAEA, INDC(NDS)-0833, 2021). A site's number counts its element's sites in the structure's order."], "caution": "Some of these results are doubtful; see the notes after them.", "values": {"sites": {"Ca1": {"Vzz_1e21_V_per_m2": -0.56, "asymmetry": 0.0, "isotope": "43Ca", "quadrupole_coupling_size_MHz": 0.551, "highest_NQR_line_MHz": 0.118}, "Ca2": {"Vzz_1e21_V_per_m2": -0.2, "asymmetry": 0.0, "isotope": "43Ca", "quadrupole_coupling_size_MHz": 0.202, "highest_NQR_line_MHz": 0.043}, "Pd": {"Vzz_1e21_V_per_m2": null}, "Zn": {"Vzz_1e21_V_per_m2": 0.1, "asymmetry": 0.0, "isotope": "67Zn", "quadrupole_coupling_size_MHz": 0.305, "highest_NQR_line_MHz": 0.091}, "As1": {"Vzz_1e21_V_per_m2": -2.06, "asymmetry": 0.0, "Vzz_axis": "along c (towards a neighbouring Zn)", "isotope": "75As", "quadrupole_coupling_size_MHz": 15.5, "highest_NQR_line_MHz": 7.75}, "As2": {"Vzz_1e21_V_per_m2": -7.73, "asymmetry": 0.0, "Vzz_axis": "along c", "isotope": "75As", "quadrupole_coupling_size_MHz": 58.1, "highest_NQR_line_MHz": 29.0}}}, "structure": {"cell": {"a": 4.199, "c": 15.296}, "sites": [["Ca", "1a", 0, 0, 0], ["Ca", "2c", 0, 0, 0.2725], ["Pd", "2d", "1/3", "2/3", 0.1359], ["Zn", "2d", "1/3", "2/3", 0.56], ["As", "2d", "1/3", "2/3", 0.3912], ["As", "2d", "1/3", "2/3", 0.8619]], "relaxed_in": "r²SCAN", "starting_structure": "a calculated one, made by putting other elements into a structure from the Materials Project or the Crystallography Open Database and relaxing it with the learned potential PET-OMat"}, "ground_state": {"method": "r²SCAN", "program": "dft", "energy_above_hull_meV_per_atom": 22, "magnetic_order": "none"}, "notes_on_the_results": {"notes": ["In 10²¹ V/m², Vzz comes out as +5.24 (asymmetry 0.00) at Pd. That isn't given as a value, since it's what is left of large parts that cancel, on which our codes have disagreed.", "At As2, a coarser mesh of k-points changes the gradient by 11%.", "By Löwdin's projections, As1's p orbital along the axis of Vzz holds 1.54 electrons, and the two across it 1.51 each on average; As2's p orbital along the axis of Vzz holds 1.47 electrons, and the two across it 1.27 each on average. These counts move charge from anions to cations, so they compare only between sites with like neighbours, and to about 0.03 electron. So small an imbalance says little about the gradient.", "At Ca1, Ca2 and Zn, a coarser mesh of k-points may change the gradient by up to a quarter, or by 0.04 × 10²¹ V/m² where it is small."]}, "run_times": {"this_property": ["r²SCAN single point with electric field gradients, 2 runs (11 atoms): 18 s (972 k-points) and 22 s (576 k-points) on 16 vCPUs (Intel Xeon).", "r²SCAN single point (11 atoms, 576 k-points): 21 s on 16 vCPUs (AMD EPYC).", "Together these used 16 vCPU-minutes."]}}